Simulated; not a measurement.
{"formula": "YRuAsO", "space_group": "P4/nmm", "property": "Mössbauer parameters", "of": {"nucleus": "99Ru"}, "method": {"name": "r²SCAN", "program": "dft", "known_error": "In our tests its isomer shifts missed 11 measured ones by 0.06 mm/s on average, of a range of 1.9."}, "notes": ["The parameters are for atoms at rest. Velocities are for the γ ray of 89.4 keV. The coupling is eQVzz, for the excited level's tabulated quadrupole moment Q of +231 mb (Stone, IAEA, INDC(NDS)-0833, 2021).", "The isomer shift is against Ru metal, from the density at the nucleus by a straight line that is fitted to the measured shifts of 11 sites. Four of those are complex ions, which we calculated in salts of our own choice. We haven't compared this nucleus's calculated couplings with measured ones."], "values": {"sites": {"Ru": {"isomer_shift_mm_per_s": -0.47, "quadrupole_coupling_mm_per_s": 0.37, "Vzz_1e21_V_per_m2": 4.8, "asymmetry": 0, "Vzz_axis": "along c"}}}, "structure": {"origin_choice": 2, "cell": {"a": 4.022, "c": 8.077}, "sites": [["Y", "2c", 0.25, 0.25, 0.3713], ["Ru", "2a", 0.75, 0.25, 0], ["As", "2c", 0.25, 0.25, 0.8352], ["O", "2b", 0.75, 0.25, 0.5]], "relaxed_in": "r²SCAN", "starting_structure": "a calculated one, made by putting other elements into a structure from the Materials Project or the Crystallography Open Database and relaxing it with the learned potential PET-OMat"}, "ground_state": {"method": "r²SCAN", "program": "dft", "energy_above_hull_meV_per_atom": 0, "magnetic_order": "none"}, "notes_on_the_results": {"notes": ["By Löwdin's projections, Ru's d orbitals hold 7.52 electrons, and dxy + dx²−y² − (dxz + dyz)/2 − dz² is −0.22, with z along the axis of Vzz. These counts move charge from anions to cations, so they compare only between sites with like neighbours, and to about 0.03 electron. A positive imbalance makes Vzz more positive, but uneven p orbitals, which aren't counted, often outweigh it."]}, "run_times": {"this_property": ["r²SCAN single point with electric field gradients (8 atoms, 2,800 k-points): 14 s on 16 vCPUs (AMD EPYC).", "r²SCAN single point with electric field gradients (8 atoms, 1,440 k-points): 25 s on 4 vCPUs (AMD EPYC).", "r²SCAN single point (8 atoms, 648 k-points): 16 s on 4 vCPUs (AMD EPYC).", "Together these used 6.5 vCPU-minutes."]}}